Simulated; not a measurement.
{"material": "perovskite BaTiO₃ with 1 Sc for Ti and 1 Nb for Ti in 8 formula units, in the lowest arrangement found, stress-free", "wanted": "its permittivity, soft modes and gap, as a capacitor's dielectric", "series": ["perovskite ATiO₃ with 1 Sc for Ti and 1 Nb for Ti in 8 formula units, in the lowest arrangement found, stress-free: A changes", "perovskite BaTiO₃ with 1 M for Ti and 1 Nb for Ti in 8 formula units, in the lowest arrangement found, stress-free: M changes", "perovskite BaTiO₃ with 1 Sc for Ti and 1 M for Ti in 8 formula units, in the lowest arrangement found, stress-free: M changes", "perovskite BaTiO₃ with 1 Sc for Ti in 8 formula units, made neutral, in the lowest arrangement found, stress-free: what makes it neutral changes", "perovskite BaMO₃ with 1 Sc for M and 1 Nb for M in 8 formula units, in the lowest arrangement found, stress-free: M changes"], "method": "Plane-wave PAW DFT in VASP 6.6.1 (a patched build, r10), at 0 K and without spin, in a neutral periodic cell, Ba₈Ti₆ScNbO₂₄. It has a cutoff of 600 eV, mostly the GW potentials, a correction for Pulay stress, and 8 k-points, moved a quarter of a step off Γ. The learned potential PET-MAD relaxed all 3 distinct arrangements of the added and missing atoms. It then searched for distortions from 40 shaken starts, and PBEsol relaxed its lowest 3 minima and went on from the lowest. As the cell repeats, its added Nb and Sc atoms form endless rows of sites under 4 Å apart. Each functional relaxed the atoms and the lattice itself, and went on downhill wherever a vibration at Γ was unstable, alone or with a strain, whose stiffness was taken from the learned potential. So only distortions with this cell's period were tried. Force constants are by central differences: along all 117 directions in PBEsol, and along the soft and polar ones (15 in r²SCAN+rVV10 and 17 in the LDA) in the others, with PBEsol's between the rest. Optical permittivities and Born charges are by perturbation theory, which VASP doesn't have for meta-GGAs. So each permittivity that is labelled r²SCAN+rVV10 has that functional's structure and forces, but PBEsol's optical part and Born charges on that structure. For fields of 1 MV/cm, the atoms are relaxed at fixed strain under the field's forces on their zero-field Born charges, with the symmetry that the field leaves. Gaps are on a finer mesh through Γ. A hybrid's is for the r²SCAN+rVV10 structure, as PBEsol's gap there plus the hybrid's change from it on a coarse mesh. The dielectric-dependent hybrid is PBE0 with its share of exact exchange set to 1 over PBEsol's mean optical permittivity there.", "definitions": "Permittivities are relative and at fixed strain, for one domain with classical ions at 0 K, and have no part from moving walls, hopping defects or carriers. a, b and c are the conventional axes of the ideal perovskite structure, as this cell deforms them. Where it shears them, values along a, b and c are along the three perpendicular directions that lie nearest to them. A mean is a third of the trace. A numerical range is for every force constant being 0.1 eV/Å² stiffer or softer, and a permittivity is given as over a value where a direction that carries a dipole is too flat to resolve. The permittivity between two fields is the change in electric displacement over the change in field, each applied to the relaxed cell. An axis's soft mode is the lowest transverse vibration that gives at least a tenth of the ions' permittivity along it, or else the one that gives most. Where several give about a tenth, a slight change in the forces can change which that is. A negative frequency is an imaginary one. A polar distortion is one that allows a polarisation which the ions on their ideal sites wouldn't, and may be only a dopant's off-centring. Shifts are from the nearest ideal sites, less the anions' mean shift. Their polarisation has no part from the electrons, and includes that of the atoms that move around a dopant or vacancy, which isn't ferroelectricity. Space groups hold within 0.012 Å, and coordinations are Hoppe's effective ones. A cell's framework is the bonds of the cations on Ti's sites, up to 1.3 times each one's mean length. The cell counts as its phase while it keeps most of the ideal framework's bonds, gains few others, and keeps roughly its shape, so it may be tilted, distorted, or rebuilt around a dopant.", "known_errors": ["Against measurements, where the first method is judged by marks that were set beforehand. In these checks alone, a cell with any polar distortion counts as having a 1/ε of 0, since none of the measured crystals is ferroelectric.", "1/ε of titanates and KTaO₃ at room temperature, in r²SCAN+rVV10, PBEsol and the LDA: 5 values are off by a mean 46%, 61% and 32%, or with signs −43%, −61% and −12% (mark 20%). That misses. Scored again afterwards, with each polar cell's own permittivity: 5 values are off by a mean 36%, 42% and 32%, or with signs −33%, −41% and −12%.", "1/ε of rutile, titanates and BaZrO₃ under 50 K, in r²SCAN+rVV10, PBEsol and the LDA: 6 values are off by a mean 32%, 49% and 31%, or with signs −27%, −49% and −2.7% (mark 20%). That misses.", "1/ε between undoped oxides or their axes, in r²SCAN+rVV10, PBEsol and the LDA: 20 changes are off by 23%, 24% and 26% of their mean size (mark 50%); the sign is right in 20, 20 and 20 of 20 (mark 80%). That passes. Scored again afterwards, with each polar cell's own permittivity: 20 changes are off by 24%, 26% and 26% of their mean size; the sign is right in 20, 19 and 20 of 20.", "1/ε with doping or alloying, in rutile, perovskites and MgO, where Al in rutile has only a sign, in r²SCAN+rVV10, PBEsol and the LDA: 7 changes are off by 132%, 122% and 136% of their mean size (mark 50%); the sign is right in 8, 5 and 7 of 10 (mark 80%). That misses. Scored again afterwards, with each polar cell's own permittivity: 7 changes are off by 62%, 72% and 63% of their mean size; the sign is right in 8, 6 and 7 of 10.", "Whether a crystal, alloy or strained film is ferroelectric when cold, in r²SCAN+rVV10, PBEsol and the LDA: it's right in 17, 15 and 17 of 19 (mark 80%). That passes.", "SrTiO₃'s permittivity between ±1 MV/cm at room temperature, from a fit that is probably extrapolated, and which of two directions in rutile a field lowers more, in r²SCAN+rVV10, PBEsol and the LDA: 1 value is off by 39%, 54% and 17%, or with signs 39%, 54% and 17% (mark 30%); the sign is right in 1, 1 and 1 of 1 (mark 100%). That misses.", "Undoped oxides' soft modes at room temperature, in r²SCAN+rVV10, PBEsol and the LDA: 11 values are off by a mean 17%, 27% and 15%, or with signs −14%, −27% and −9% (mark 15%). That misses.", "Undoped oxides' lattice constants at room temperature, in r²SCAN+rVV10, PBEsol and the LDA: 12 values are off by a mean 0.2%, 0.3% and 1.2%, or with signs −0.2%, −0.3% and −1.2% (mark 0.5%). That passes.", "Undoped oxides' optical permittivity, which for the first method is PBEsol's on its structure, in r²SCAN+rVV10, PBEsol and the LDA: 7 values are off by a mean 15%, 16% and 15%, or with signs 15%, 16% and 15% (mark 10%). That misses.", "Undoped oxides' gaps, mostly optical ones, in HSE06, the dielectric-dependent hybrid, r²SCAN+rVV10, PBEsol and the LDA: 18 values are off by a mean 8%, 6%, 29%, 42% and 40%, or with signs −2.6%, 3.0%, −29%, −42% and −40% (mark 10%); 11 changes are off by 38%, 20%, 38%, 48% and 43% of their mean size (mark 50%); the sign is right in 10, 11, 10, 9 and 10 of 11 (mark 80%). That passes.", "A ferroelectric cell's permittivity is that of one frozen domain. So a dopant or strain that makes it more polar can lower it here, and yet raise it at room temperature, by bringing the Curie point nearer. No such permittivity has a check against measurements.", "A finer k-mesh moved a soft mode's force constant by up to 0.1 eV/Å² in rutile, anatase and SrTiO₃, which is about 3% of a permittivity of 100, and 30% of one of 1,000. Equivalent axes can differ by as much. Four cases were repeated whole on finer meshes, which moved their gaps by under 1%.", "In the first 63 repeats in Quantum ESPRESSO, with other potentials, PBEsol's 1/ε differed by a median 3%. Soft crystals differed more: KTaO₃'s permittivity was about 330 here and 2,500 there, and BaO's 109 and 75.", "A doped cell is one arrangement, and not an average over them. So the arrangement, and the cell's shape, can decide the sign of a change, and of a trend with the share.", "The learned potential slightly favours polar forms. Of the first 135 cells that were searched again from another seed, two ended lower, by 1 and 4 meV per formula unit. "], "doubts": ["Some of these results are doubtful; see the notes after them."], "static_permittivity_along_a_b_c": {"r²SCAN+rVV10": [73.7, 30.8, 73.7], "PBEsol": [81.4, 34.0, 81.4], "LDA": [95.3, 39.9, 95.3]}, "mean_static_permittivity": {"r²SCAN+rVV10": 59.4, "PBEsol": 65.6, "LDA": 76.8}, "principal_static_permittivities": {"r²SCAN+rVV10": [28.8, 66.8, 82.6], "PBEsol": [31.9, 74.4, 90.6], "LDA": [37.3, 89.4, 104]}, "optical_permittivity_along_a_b_c": {"PBEsol on the r²SCAN+rVV10 structure": [5.79, 5.54, 5.79], "PBEsol": [5.83, 5.59, 5.83], "LDA": [5.98, 5.76, 5.98]}, "along c (the most polarisable axis in PBEsol)": {"static_permittivity's_numerical_range": {"r²SCAN+rVV10": [71.0, 76.5], "PBEsol": [78.3, 84.9], "LDA": [91.5, 99.4]}, "permittivity_between_fields_of_±1_MV_per_cm": {"r²SCAN+rVV10": 141, "PBEsol": 146, "LDA": 189}, "polarisation_gained_in_each_field_uC_per_cm2": {"r²SCAN+rVV10": [19.93, 4.84], "PBEsol": [20.35, 5.31], "LDA": [27.14, 6.2]}, "energy_stored_in_each_field_J_per_cm3": {"r²SCAN+rVV10": [6.67, 2.23], "PBEsol": [7.31, 2.42], "LDA": [2.97, 2.83]}}, "soft_mode_along_a_b_c_per_cm": {"r²SCAN+rVV10": [116, 161, 116], "PBEsol": [112, 150, 112], "LDA": [118, 159, 118]}, "its_share_of_the_ions'_permittivity": {"r²SCAN+rVV10": [0.12, 0.12, 0.12], "PBEsol": [0.13, 0.14, 0.13], "LDA": [0.23, 0.17, 0.23]}, "the_cell's_lowest_and_highest_optical_vibration_per_cm": {"PBEsol": [93, 794]}, "gap_eV": {"r²SCAN+rVV10": 2.38, "PBEsol": 1.99, "LDA": 1.85, "HSE06": 3.46, "dielectric-dependent hybrid": 3.54}, "dielectric-dependent_hybrid's_share_of_exact_exchange": 0.175, "space_group": {"r²SCAN+rVV10": "Cm, with a polar distortion", "PBEsol": "Cm, with a polar distortion", "LDA": "Cm, with a polar distortion"}, "a_b_c_A": {"r²SCAN+rVV10": [4.02, 4.067, 4.02], "PBEsol": [4.005, 4.052, 4.005], "LDA": [3.969, 4.005, 3.969]}, "angles_deg": {"r²SCAN+rVV10": [89.9, 89.9, 89.9], "PBEsol": [89.9, 89.9, 89.9], "LDA": [89.9, 90.0, 89.9]}, "volume_per_formula_unit_A3": {"r²SCAN+rVV10": 65.71, "PBEsol": 65.01, "LDA": 63.09}, "mean_polar_shift_of_Ti_along_a_b_c_A": {"r²SCAN+rVV10": [-0.08, -0.144, -0.08], "PBEsol": [-0.076, -0.142, -0.076], "LDA": [-0.058, -0.12, -0.058]}, "polarisation_of_the_ions'_shifts_by_formal_charges_uC_per_cm2": {"r²SCAN+rVV10": 19.3, "PBEsol": 19.2, "LDA": 15.9}, "mean_angle_at_the_anions_that_join_octahedra_deg": {"r²SCAN+rVV10": 173.4, "PBEsol": 173.5, "LDA": 174.6}, "what_explains_them_in_r²SCAN+rVV10": {"by_element": {"Ba": {"mean_bond_A": 2.85, "shortest_bond_A": 2.766, "coordination": 11.9, "largest_shift_A": 0.13, "mean_PBEsol_born_charge_along_a_b_c_e": [2.77, 2.82, 2.77]}, "Ti": {"mean_bond_A": 1.945, "shortest_bond_A": 1.828, "coordination": 5.0, "largest_shift_A": 0.2, "mean_PBEsol_born_charge_along_a_b_c_e": [6.18, 5.67, 6.18]}, "Nb": {"mean_bond_A": 1.99, "shortest_bond_A": 1.947, "coordination": 5.9, "largest_shift_A": 0.08, "mean_PBEsol_born_charge_along_a_b_c_e": [7.92, 7.02, 7.92]}, "Sc": {"mean_bond_A": 2.104, "shortest_bond_A": 2.095, "coordination": 6.0, "largest_shift_A": 0.05, "mean_PBEsol_born_charge_along_a_b_c_e": [5.21, 5.07, 5.21]}, "O": {"largest_shift_A": 0.11, "mean_PBEsol_born_charge_along_a_b_c_e": [-3.02, -2.86, -3.02]}}, "framework's_bonds": {"ideal": 48, "lost": 0, "new": 0}, "valence_edge": {"over_the_mean_potential_at_the_oxygen_cores_eV": 122.2, "elements'_shares": {"O": 0.99}}, "conduction_edge": {"over_the_mean_potential_at_the_oxygen_cores_eV": 124.58, "elements'_shares": {"Ti": 0.68, "Nb": 0.21, "O": 0.09}}}, "changes": {"from": "perovskite BaTiO₃, stress-free", "1000 over the mean static permittivity": {"r²SCAN+rVV10": -3.7, "PBEsol": -2.7, "LDA": 1.8, "methods_agree_on_the_sign": "no"}, "the permittivity between fields of ±1 MV/cm along the most polarisable axis": {"r²SCAN+rVV10": 87.6, "PBEsol": 79.6, "LDA": -70.0, "methods_agree_on_the_sign": "no"}, "the gap, in eV": {"r²SCAN+rVV10": -0.37, "PBEsol": -0.33, "LDA": -0.28, "HSE06": -0.41, "dielectric-dependent hybrid": -0.34, "methods_agree_on_the_sign": "yes"}}, "second_code": {"method": "PBEsol in Quantum ESPRESSO 7.5, with PseudoDojo's norm-conserving potentials at 100 Ry, on VASP's PBEsol structure and k-points. It has its own optical permittivity, Born charges and forces, with the ions free only along VASP's responses to fields. A negative inverse means that this structure is unstable there.", "1000_over_each_principal_static_permittivity": {"VASP": [11.0, 13.4, 31.4], "Quantum ESPRESSO": [11.6, 14.0, 32.5]}, "mean_optical_permittivity": {"VASP": 5.75, "Quantum ESPRESSO": 5.7}, "its_pressure_less_VASP's_GPa": 0.2}, "r²SCAN+rVV10_structure": {"cell_A": [[8.04, 0.01, 0.005], [0.01, 8.133, 0.01], [0.005, 0.01, 8.04]], "fractional_positions": {"Ba": "0.9948 0.9920 0.0004; 0.9958 0.9918 0.4958; 0.9955 0.5004 0.9999; 0.9963 0.5001 0.4963; 0.5004 0.9920 0.0004; 0.5004 0.9920 0.4948; 0.4999 0.5003 0.9999; 0.4999 0.5004 0.4955", "Ti": "0.2392 0.2382 0.2454; 0.2404 0.7343 0.2496; 0.7395 0.2392 0.2395; 0.7454 0.2382 0.7392; 0.7423 0.7369 0.2423; 0.7496 0.7343 0.7404", "Nb": "0.2468 0.2498 0.7468", "Sc": "0.2498 0.7500 0.7498", "O": "0.2523 0.2526 0.0027; 0.0076 0.2540 0.2525; 0.2519 0.0138 0.2505; 0.2525 0.2526 0.5017; 0.0017 0.2526 0.7525; 0.2515 0.0105 0.7515; 0.2528 0.7543 0.0123; 0.0033 0.7519 0.2517; 0.2517 0.5055 0.2505; 0.2528 0.7540 0.4893; 0.9893 0.7540 0.7528; 0.2513 0.4924 0.7513; 0.7524 0.2540 0.0074; 0.5074 0.2540 0.2524; 0.7524 0.0104 0.2524; 0.7525 0.2540 0.5076; 0.5027 0.2526 0.7523; 0.7505 0.0138 0.7519; 0.7517 0.7521 0.0086; 0.5086 0.7521 0.2517; 0.7525 0.5076 0.2525; 0.7517 0.7519 0.5033; 0.5123 0.7543 0.7528; 0.7505 0.5055 0.7517"}}, "notes_on_the_results": {"doubts": ["In r²SCAN+rVV10, PBEsol and the LDA a field of 1 MV/cm seems to switch the cell to another polarisation or form, which may even lie slightly lower, so the permittivity between the fields includes that jump, and may not be reversible.", "In r²SCAN+rVV10, PBEsol and the LDA the cell is polar, so its permittivity may be a frozen ferroelectric's, and far from that at room temperature."]}, "run_times": ["a search with the learned potential PET-MAD (40 atoms): 399 s on 16 vCPUs (AMD EPYC).", "PBEsol permittivity and Born charges by perturbation theory in Quantum ESPRESSO (40 atoms): 2,605 s on 32 vCPUs (AMD EPYC).", "PBEsol forces on displaced atoms in Quantum ESPRESSO, 3 runs (40 atoms): 749 to 924 s each on 32 vCPUs (AMD EPYC, Intel Xeon)."]}